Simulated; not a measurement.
{"step": "Ru(Me-amd)2(CO)2* → Ru(Me-amd)2(CO)* + CO*", "covered_by": "B*, 18 in the cell, or 10.6 a nm²", "abbreviations": {"Me-amd": "N,N'-dimethylacetamidinate, C4H9N2"}, "face": "Ru(10-15)", "about": "Part of a network of reactions for the thermal atomic layer deposition of Ru on itself. The slab was cut from the crystal at rev-vdW-DF2's lattice (a = 2.711, c = 4.276 Å), and is 7.2 Å thick, with its lowest 50% of atoms held. It has narrow (0001) terraces, between steps of both close-packed sorts. In rev-vdW-DF2's tests of this slab with Cl, CO and an adatom, a finer k-mesh than the energies' moved an energy of adsorption by up to 0.01 eV (0.6%), a wider cell (where the site was the same) by 0.01 eV (0.6%), and more held layers by 0.13 eV (7.0%), where the percentages are of those energies' mean size.", "method": "Plane-wave PAW DFT in our DFT code. rev-vdW-DF2 made the structures and vibrations, from starts that learned potentials proposed, and r²SCAN+rVV10, optB88-vdW and RPBE are single points on those structures. optB88-vdW is close kin to rev-vdW-DF2, so their agreement shows little. RPBE has no dispersion, so it binds large fragments too weakly, to the slab and to each other. A star marks what is adsorbed. Energies are electronic, with no zero-point energy unless they say so. PET-MAD ran with D3 dispersion. The slab is Ru100, with its lowest 50 atoms held, in a cell of 1.69 nm² by 27.5 Å, with a dipole correction. Its k-mesh is 2×2 shifted for structures and 2×2 shifted for energies, which are extrapolated from a Gaussian smearing of 0.2 eV. Each energy had a search for lower electronic states. rev-vdW-DF2's also tested for a magnet, and the other methods have spin only where it found one. In a bond or a structure the slab's atoms are marked (s) and the layer's (l), and z is from the slab's highest atom under the layer alone. Atoms count as bonded within 1.22 times the sum of their covalent radii plus 0.1 Å, and hollows of different stacking aren't told apart. Wavenumbers are with the slab held still, so by the reduced mass the stretch of a bond to one of its atoms is too low, by up to about half where that atom is much the lighter. The layer is held still too, so the stretch of a heavy atom's bond to one of its light atoms can be several times too low. The layer serves as the surface. Its atoms stay near their places in the lowest arrangement found in which all touch the slab, and none of the slab's moves by over about 1.8 Å. Each energy is taken against that layer alone. Whatever the equation names is added to the whole layer. Whether such a layer would form, or last at a process's temperature, isn't tested here. Each reactant and product is at its lowest found, in a cell of its own with the whole layer.", "the_layer_alone_in_rev-vdW-DF2": {"copies_by_their_bonds": {"B to 5 Ru": 13, "B to 4 Ru": 4, "B to 3 Ru": 1}, "contacts_of_bonding_length_between_copies": {"B–B": 11}, "it_rebuilds_the_face": "It moves atoms of the slab by up to about 1.5 Å."}, "search": "The learned potential PET-MAD began 18 scans and 40 guesses with the bonds half made, and refined the lowest. Another search began from a low pose of Ru(Me-amd)2(CO)2* that DFT had relaxed, and DFT also tried pulling that apart. DFT tried only the lowest few paths, and a lower one may exist. Moves between sites are taken to be faster than the step.", "known_errors": ["Against 15 barriers of small molecules on Ru, Rh, Ir and NiAl, derived from measurements (three are those of functionals that match molecular beams, one of them RPBE), the mean absolute error was 0.41 eV (46% of the mean size) in rev-vdW-DF2, 0.50 (55%) in r²SCAN+rVV10, 0.35 (39%) in optB88-vdW and 0.16 (18%) in RPBE. On average rev-vdW-DF2 put the 7 from the gas 0.56 eV (77%) too low, the 5 splittings on the surface 0.29 eV (31%) too low and the 3 recombinations 0.28 eV (22%) too high. In rev-vdW-DF2, 29 differences between them of over 0.2 eV (0.87 on average) were 58% off, and 86% had the right sign. So rev-vdW-DF2 missed our pass mark (0.2 eV and 25%, with differences under 50% off and 85% right in sign). RPBE met it. Trends between faces are barely tested. No measured case had a halogen, a precursor or a large ligand, or was on Mo or a silicide.", "In all 26 whole reactions that were checked against tabulated enthalpies (of metal halides, carbonyls and RuO₄), all four methods put the way from the gaseous precursor to the film too far uphill, by a mean 1.6 to 1.9 eV a molecule (47% to 57% of the mean size). Their spread doesn't show this error, and how it's shared among the steps is unknown.", "That check is of clean faces. Among spectators only two values were checked, water's binding among O on Ru and CO's barrier to burning among O on Rh (with 0.44 of a layer, against the measured 0.5), and the mean absolute error was 0.18 eV (20% of the mean size) in rev-vdW-DF2, 0.33 (37%) in r²SCAN+rVV10, 0.18 (21%) in optB88-vdW and 0.27 (30%) in RPBE. These are too few for a pass.", "A lower arrangement may exist. A fragment that is no step's reactant has seldom had such a start.", "Of 161 random states and tops on covered faces, a search twice as long from another seed found one lower by over 0.1 eV for 29 (18%), by 1.12 eV at most, and only a higher one for 25. It found one for 1 of the 2 that had none.", "In 14 random cases with no spin in the narrower cells, VASP's r²SCAN+rVV10 gave the saddles' heights over their two ends within 0.008 eV of this program's on average (1.0% of their mean size), and 0.04 eV at worst."], "outcome": "The top is a saddle that was converged on DFT's forces, with a negative curvature along its mode. DFT relaxations from its two sides gave the structures before and after it. Those could stop at 0.05 eV/Å, so either may be a shelf and no true minimum.", "top_above_the_reactants_eV": {"covered": {"rev-vdW-DF2": 0.34, "r²SCAN+rVV10": 0.33, "optB88-vdW": 0.42, "RPBE": 0.52, "range": "0.19 eV, 47% of their mean size (0.09 eV without RPBE)"}, "clean": {"rev-vdW-DF2": 0.45, "r²SCAN+rVV10": 0.54, "optB88-vdW": 0.48, "RPBE": 0.49}}, "top_above_the_free_molecule_eV": {"covered": {"rev-vdW-DF2": -3.02, "r²SCAN+rVV10": -3.41, "optB88-vdW": -2.92, "RPBE": -0.24, "range": "3.17 eV, 132% of their mean size (0.49 eV without RPBE)", "signs": "agree"}, "clean": {"rev-vdW-DF2": -5.22, "r²SCAN+rVV10": -5.89, "optB88-vdW": -5.06, "RPBE": -1.39}}, "rise_of_the_top_from_the_clean_face_eV": {"rev-vdW-DF2": 2.19, "r²SCAN+rVV10": 2.49, "optB88-vdW": 2.15, "RPBE": 1.14, "range": "1.35 eV, 68% of their mean size (0.34 eV without RPBE)", "signs": "agree"}, "rates": {"about": "By transition-state theory, at kT/h over the highest in free energy of the top and the two sides, with no tunnelling, diffusion or count of equivalent paths. Where two fragments meet, a constant is per site, and is to be multiplied by both coverages. The adsorbate's atoms vibrate harmonically on a rigid slab, with imaginary modes and those under 50 cm⁻¹ raised to that, which understates the entropy of what is loosely bound. They leave out the layer's own vibrations and the entropy of its arrangements. The products apart have no energy here, so no rise to them is counted.", "°C": [200, 300, 400], "forward": {"rev-vdW-DF2_zero_point_change_to_the_top_eV": -0.03, "rev-vdW-DF2_prefactor_over_the_top_at_300_°C_per_s": "1.8e+12", "log10_rate_constant_per_s": {"rev-vdW-DF2": [8.9, 9.5, 9.9], "r²SCAN+rVV10": [9.0, 9.6, 10.0], "optB88-vdW": [8.1, 8.9, 9.4], "RPBE": [7.0, 7.9, 8.6], "range": [2.0, 1.7, 1.4], "range_without_RPBE": [0.9, 0.7, 0.6]}}, "from_the_gas": {"about": "Of an ideal gas that is trapped at every collision, and then either leaves or takes this step, on 15 sites a nm².", "collisions_per_site_and_s_at_10_Pa": [4500.0, 4100.0, 3700.0], "log10_chance_per_collision": {"rev-vdW-DF2": [0.0, 0.0, 0.0], "r²SCAN+rVV10": [0.0, 0.0, 0.0], "optB88-vdW": [0.0, 0.0, 0.0], "RPBE": [-7.2, -7.6, -7.8], "range": [7.2, 7.6, 7.8], "range_without_RPBE": [0.0, 0.0, 0.0]}}}, "in_rev-vdW-DF2": {"apart": {"Ru(Me-amd)2(CO)2*": "Ru to 1 B and 2 Ru; N to 1 B; C to 1 Ru (×2); O to 1 Ru"}, "along_the_path": {"before": {"eV_against_the_top_on_the_structures_mesh": -0.02, "parting_Ru1–C34_Å": 2.48, "bonded": "Ru to 1 B and 2 Ru; N to 1 Ru; C to 1 B; O to 1 Ru; C to 1 Ru"}, "top": {"eV_against_the_top_on_the_structures_mesh": 0.0, "parting_Ru1–C34_Å": 2.62, "bonded": "Ru to 1 B and 2 Ru; N to 1 Ru; C to 1 B; O to 1 Ru; C to 1 Ru"}, "after": {"eV_against_the_top_on_the_structures_mesh": -0.14, "parting_Ru1–C34_Å": 2.84, "bonded": "Ru to 1 B and 2 Ru; N to 1 Ru; C to 1 B and 1 Ru; O to 1 Ru; C to 1 Ru"}}, "at_the_top": {"bonds_to_the_slab_Å": {"Ru1–B(l)": [2.29], "Ru1–Ru(s)": [2.68, 2.82], "N21–Ru(s)": [2.08], "C32–B(l)": [1.6], "O33–Ru(s)": [2.2], "C34–Ru(s)": [1.88]}, "own_bonds_Å": {"Ru1–N6": 2.09, "C2–N6": 1.44, "N6–C7": 1.33, "C7–C8": 1.5, "Ru1–N12": 2.12, "C7–N12": 1.34, "N12–C13": 1.44, "Ru1–N21": 2.12, "C17–N21": 1.47, "N21–C22": 1.42, "C22–C23": 1.49, "Ru1–N27": 2.12, "C22–N27": 1.3, "N27–C28": 1.44, "Ru1–C32": 2.01, "C32–O33": 1.23, "C34–O35": 1.18}, "bader_charge_e": -0.66, "bader_charges_e": {"Ru1": 1.01, "C2": 0.36, "N6": -1.11, "C7": 1.04, "C8": 0.02, "N12": -1.12, "C13": 0.38, "C17": 0.31, "N21": -1.01, "C22": 0.97, "C23": 0.01, "N27": -1.12, "C28": 0.36, "C32": 0.25, "O33": -1.09, "C34": 0.77, "O35": -1.14}, "work_function_eV": {"the_layer_alone": 5.22, "with_it": 3.79}, "wavenumbers_cm-1": "29 48 51 56 61 68 80 83 86 108 114 117 121 126 137 143 158 169 185 189 211 227 229 246 253 274 296 309 314 346 361 363 377 394 401 424 450 479 485 533 544 548 549 581 614 773 788 907 935 997 1005 1026 1058 1067 1084 1087 1093 1113 1116 1135 1136 1153 1200 1255 1344 1347 1374 1382 1387 1393 1405 1409 1410 1416 1418 1421 1424 1428 1434 1438 1441 1451 1489 1515 1538 1633 1854 2882 2891 2896 2919 2926 2926 2948 2953 2969 2973 2974 2984 2990 3017 3018 3037 3047 3049", "structure_Å": "Ru1 0.00 0.00 2.16; C2 -0.53 -3.22 2.47; H3 0.37 -3.63 2.01; H4 -1.32 -3.19 1.70; H5 -0.88 -3.90 3.27; N6 -0.32 -1.89 2.99; C7 0.29 -1.61 4.14; C8 0.71 -2.62 5.16; H9 0.76 -2.18 6.17; H10 1.71 -3.01 4.91; H11 0.01 -3.47 5.19; N12 0.52 -0.30 4.19; C13 1.36 0.35 5.16; H14 1.28 -0.13 6.15; H15 2.43 0.34 4.87; H16 1.04 1.40 5.29; C17 2.01 2.52 2.51; H18 2.15 2.47 3.60; H19 2.13 3.56 2.16; H20 2.78 1.91 2.01; N21 0.69 2.00 2.11; C22 -0.45 2.49 2.78; C23 -0.60 3.92 3.17; H24 -1.61 4.15 3.52; H25 -0.38 4.56 2.29; H26 0.12 4.18 3.96; N27 -1.26 1.50 2.98; C28 -2.62 1.53 3.43; H29 -2.78 0.72 4.16; H30 -2.89 2.49 3.89; H31 -3.29 1.34 2.57; C32 -1.52 -0.52 0.95; O33 -2.57 -1.09 1.26; C34 2.40 -1.02 1.88; O35 3.00 -1.24 2.87; Ru(s) 1.76 -0.86 0.12; Ru(s) 0.33 1.67 0.09; B(l) -0.31 -0.37 -0.08; Ru(s) -3.23 -1.89 -0.68"}}, "notes": ["Ru(Me-amd)2(CO)2* is bound differently on the clean face (Ru to 2 Ru; N to 1 Ru (×3); C to 1 Ru (×3); N to 2 Ru; O to 1 Ru), so the two faces' values are of unlike states.", "The two faces' tops are bound in unlike ways, so their difference includes a change of path."], "doubts": ["Some of these results are doubtful; see the notes after them."], "notes_on_the_results": {"doubts": ["Ru(Me-amd)2(CO)2* moves an atom of the slab or the layer by 0.95 Å, so it doesn't simply lie on the face as that was cut.", "Ru(Me-amd)2(CO)2* is 0.28 eV higher in rev-vdW-DF2 in the lowest pose found with no bond past the usual limit.", "In rev-vdW-DF2 1 of 4 starts of Ru(Me-amd)2(CO)2* on the clean face didn't stay as they were. The lowest of those became Ru(Me-amd)(CO)2* + Me-amd*, 0.19 eV below the given state, which may be short-lived.", "On a rigid slab the saddle has no imaginary mode, so its lowest one is left out of the rates.", "The top moves an atom of the slab or the layer by 0.87 Å, so it doesn't simply lie on the face as that was cut."]}, "run_times": ["a search for a fragment's layers with the learned potential PET-MAD (140 atoms): 4,195 s on 16 vCPUs (Intel Xeon).", "anneals by molecular dynamics, and relaxations with a learned potential, and not DFT (118 atoms): 108 s on one shared H100.", "relaxations with a learned potential, and not DFT (118 atoms): 1 s on one shared H100.", "rev-vdW-DF2 relaxation of a slab in our DFT code, 5 runs (118 atoms): 183 to 428 s each on 16 vCPUs (AMD EPYC, Intel Xeon).", "rev-vdW-DF2 single point on a slab in our DFT code, with a search for lower electronic states, 4 runs (118 to 153 atoms): 131 to 1,008 s each on 16 vCPUs (AMD EPYC, Intel Xeon).", "a search for a fragment's poses with the learned potential PET-MAD (153 atoms): 2,731 s on 16 vCPUs (AMD EPYC).", "a search for a step's saddles with the learned potential PET-MAD, 2 runs (153 atoms): 3,015 to 3,751 s each on 16 vCPUs (AMD EPYC, Intel Xeon).", "rev-vdW-DF2 search for a saddle and its ends in our DFT code, with the learned potential PET-MAD choosing the steps, 3 runs (153 atoms): 2,700 to 6,496 s each on 16 vCPUs (AMD EPYC, Intel Xeon).", "r²SCAN+rVV10 single point on a slab in our DFT code, with a search for lower electronic states, 2 runs (118 to 153 atoms): 407 to 469 s each on 16 vCPUs (AMD EPYC).", "optB88-vdW single point on a slab in our DFT code, with a search for lower electronic states, 2 runs (118 to 153 atoms): 115 to 151 s each on 16 vCPUs (AMD EPYC, Intel Xeon).", "RPBE single point on a slab in our DFT code, with a search for lower electronic states, 2 runs (118 to 153 atoms): 81 to 101 s each on 16 vCPUs (Intel Xeon).", "rev-vdW-DF2 force constants of an adsorbate by finite differences in our DFT code, 6 runs (153 atoms): 1,849 to 5,208 s each on 16 vCPUs (AMD EPYC, Intel Xeon)."]}